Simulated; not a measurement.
{"formula": "Sc5Si3", "space_group": "P6_3/mcm", "property": "relaxed structure and ground state", "method": {"name": "PBEsol", "program": "dft", "in_general": "The crystal is relaxed with density functional theory in a plane-wave PAW code, using PBEsol, a GGA functional, with spin. DFT starts from a learned potential's guess (PET-MAD or PET-OMat) where that lies near the starting structure, and from the starting structure too where the guess goes far. A few collinear magnetic orders are tried wherever a moment survives, and the relaxation keeps the starting symmetry unless such an order lowers it. All this is at 0 K, for perfectly ordered crystals, without zero-point energy, spin–orbit coupling, a Hubbard U or long-range dispersion forces."}, "values": {"volume_Å3_per_atom": 19.06, "density_g_per_cm3": 3.36, "formation_energy_eV_per_atom": -0.82, "band_gap_eV": 0.0, "magnetic_order": "none"}, "structure": {"cell": {"a": 7.826, "c": 5.751}, "sites": [["Sc", "4d", "1/3", "2/3", 0], ["Sc", "6g", 0.2416, 0, 0.25], ["Si", "6g", 0.6044, 0, 0.25]], "relaxed_in": "PBEsol", "starting_structure": "a calculated one from the Materials Project", "before_relaxation": {"space_group": "P6_3/mcm", "cell": {"a": 7.895, "c": 5.845}, "sites": [["Sc", "4d", "1/3", "2/3", 0], ["Sc", "6g", 0.2415, 0, 0.25], ["Si", "6g", 0.6053, 0, 0.25]]}}, "notes_on_the_results": {"notes": ["Relaxed Sc₅Si₃: space group P6_3/mcm, 16 atoms in the primitive cell, 19.06 Å³ per atom, 3.36 g/cm³", "Neighbours: Sc1 has 6 Si at 2.80 Å and 8 Sc (2 at 2.88 and 6 at 3.36 Å). Sc2 has 5 Si (2 at 2.70, 1 at 2.84 and 2 at 3.12 Å) and 10 Sc (2 at 3.27, 4 at 3.36 and 4 at 3.44 Å). Si has 9 Sc at 2.70 to 3.12 Å. The shortest Si–Si distance is 3.31 Å.", "Formation energy: −0.820 eV per atom, from hcp Sc (space group P6_3/mmc) and Si (space group Fd-3m).", "Magnetism: no moments. No lower state came from starting with parallel or opposed spins.", "Band gap (PBEsol): none, so it is a metal. The density of states at the Fermi level, averaged over about 0.1 eV, is 0.67 per eV per atom."]}, "run_times": {"this_calculation": ["PBEsol single point, 11 runs (16 atoms): from 7 s (36 k-points, spin-polarised) to 27 s (150 k-points, spin-polarised, light settings) on 4 vCPUs, summing to 2.9 min.", "PBEsol single point (16 atoms, 150 k-points, spin-polarised, light settings): 20 s on 16 vCPUs (Intel Xeon).", "PBEsol relaxation (16 atoms, 175 k-points, 5 steps): 12 s on 16 vCPUs (Intel Xeon).", "PBEsol single point with band energies (16 atoms, 175 k-points, bands at 96 k-points): 7 s on 16 vCPUs (AMD EPYC).", "Together these used 22 vCPU-minutes."]}}